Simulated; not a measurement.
{"formula": "Sr4Fe4O11", "space_group": "Cmmm", "property": "surface energy and band edges", "of": {"face": "(0 2 1)", "terminations": ["O, with Fe4O5 at 0.16 Å beneath it as cut", "Sr4O4, with O at 1.78 Å beneath it as cut"]}, "method": {"name": "r²SCAN+U (U = 2.5 eV on Fe) on a slab, with HSE06 for the band edges that are marked so", "program": "dft", "known_error": "Magnets with a gap are untested, and on ten faces of other crystals ionisation energies were on average 0.8 eV too low in r²SCAN and 0.4 eV off in HSE06, and up to 1.7 and 1.1 too low. No slab in those tests had a U."}, "notes": ["The slab was started in the crystal's magnetic order, and no other was tried at the face.", "The moments are sizes, for each element's outermost atoms, however deep those lie. Each is within a sphere whose radius is about 0.4 of its atom's shortest bond, so a change in that bond at the face changes the value by that alone.", "The cut breaks 23.5 Sr–O (2.52 to 2.98 Å) and 6.7 Fe–O (1.86 to 2.04 Å) bonds per nm², for the two new faces together.", "The slab's two sides differ, so its energy and stress are their means, and any pair of numbers is in the order of the terminations.", "In the slab's middle, the orbitals that have a U started from the crystal's own filling. Near its faces they went on from a thinner slab's, which had started from that too. The free atoms were slightly shaken. The outer ions' other fillings weren't searched, and one may lie lower.", "The slab is bare and stoichiometric. A learned potential (PET-OMat) chose its cut and starting positions, from which r²SCAN+U relaxed it, with its middle held. A reconstruction may have been missed.", "The remaining notes are on the crystal's structure and ground state.", "In our tests on oxides, the gap in r²SCAN with a U missed measured ones by 0.5 eV on average, and was about as often too wide as too narrow.", "r²SCAN+U can choose the wrong magnetic order, or give one to a crystal that really has none."], "caution": "Some of these results are doubtful; see the notes after them.", "structure": {"cell": {"a": 7.689, "b": 10.996, "c": 5.48}, "sites": [["Sr", "2a", 0, 0, 0], ["Sr", "2b", 0.5, 0, 0], ["Sr", "4j", 0, 0.2589, 0.5], ["Fe", "4e", 0.25, 0.25, 0], ["Fe", "4h", 0.2529, 0, 0.5], ["O", "2c", 0.5, 0, 0.5], ["O", "4i", 0, 0.271, 0], ["O", "16r", 0.2237, 0.1195, 0.2628]], "relaxed_in": "r²SCAN+U (U = 2.5 eV on Fe)", "starting_structure": "a measured one from the Crystallography Open Database", "slab": {"atoms": 190, "thickness_A": 19.4, "surface_cell": {"a": 7.69, "b": 15.53, "gamma": 90.0}}}, "values": {"mean_surface_energy_J_per_m2": 1.17, "ionisation_energy_eV": [6.2, 3.41], "electron_affinity_eV": [5.37, 2.59], "ionisation_energy_hse06_eV": [6.66, 3.9], "electron_affinity_hse06_eV": [5.02, 2.26], "mean_tensile_surface_stress_averaged_over_directions_N_per_m": 1.8, "outer_atoms_move_out_from_slab_middle_A": [{"O": -0.07}, {"O": 0.02, "Sr": {"least": -0.2, "greatest": -0.08}}], "moment_within_spheres_of_topmost_atoms_μB": [{"Fe": {"least": 3.23, "greatest": 3.8}}, {"Fe": {"least": 3.25, "greatest": 3.81}}], "their_moment_within_spheres_in_the_crystal_μB": [{"Fe": {"least": 3.29, "greatest": 3.84}}, {"Fe": {"least": 3.29, "greatest": 3.84}}]}, "ground_state": {"method": "r²SCAN+U", "program": "dft", "energy_above_hull_meV_per_atom": 0, "magnetic_order": "antiferromagnetic"}, "notes_on_the_results": {"notes": ["Those differ slightly, which adds to the error of any difference between the runs, and can by itself fail a check.", "In HSE06 the crystal and the slab may have their open shells in different states, so its band edges are less sure."]}, "run_times": {"this_property": ["The learned potential PET-OMat, first guess at the structure, which DFT may not use (38 atoms): 12 s on 4 vCPUs (Intel Xeon).", "The learned potential PET-OMat, screening and relaxations of candidate slabs, 8 runs: from 7 s (at most 96 atoms) to 6.1 min (at most 200 atoms, 8 faces) on 16 vCPUs, summing to 18 min.", "r²SCAN+U single point, 21 runs (spin-polarised): from 19 s (38 atoms, 9 k-points, cell with vacuum) to 24 min (190 atoms, 9 k-points, cell with vacuum) on 16 vCPUs, summing to 2.5 h.", "r²SCAN+U single point, 4 runs (spin-polarised, cell with vacuum): from 14 min (114 atoms, 50 k-points) to 39 min (190 atoms, 32 k-points) on 32 vCPUs, summing to 1.7 h.", "r²SCAN+U relaxation in a fixed cell, 10 runs (spin-polarised): from 2.5 min (38 atoms, 72 k-points, 5 steps) to 23 min (190 atoms, 6 k-points, cell with vacuum, 6 steps) on 16 vCPUs, summing to 97 min.", "r²SCAN+U relaxation in a fixed cell (190 atoms, 12 k-points, spin-polarised, cell with vacuum, 7 steps): 23 min on 32 vCPUs (AMD EPYC).", "HSE06 single point with band energies (38 atoms, 16 k-points, bands at 2 k-points, spin-polarised): 54 s on 16 vCPUs (AMD EPYC).", "r²SCAN+U single point with band energies (38 atoms, 16 k-points, bands at 1 k-point, spin-polarised): 34 s on 4 vCPUs (AMD EPYC).", "r²SCAN+U single point with band energies, 3 runs (spin-polarised): from 26 s (38 atoms, 54 k-points, bands at 1 k-point) to 41 min (190 atoms, 8 k-points, bands at 17 k-points, cell with vacuum) on 16 vCPUs, summing to 46 min.", "HSE06 single point, out of memory (114 atoms, 6 k-points, spin-polarised, cell with vacuum): 1.8 min on 16 vCPUs (Intel Xeon).", "r²SCAN+U single point, with its SCF unconverged (190 atoms, 9 k-points, spin-polarised, cell with vacuum): 2.2 h on 32 vCPUs (AMD EPYC).", "r²SCAN+U single point, out of memory, 2 runs (190 atoms, spin-polarised, cell with vacuum): 26 s (9 k-points) and 26 s (30 k-points) on 32 vCPUs (Intel Xeon).", "r²SCAN+U single point (190 atoms, 9 k-points, spin-polarised, cell with vacuum): 6.4 h on 32 vCPUs (Intel Xeon).", "HSE06 single point (38 atoms, 9 k-points, spin-polarised, cell with vacuum): 37 min on 16 vCPUs (Intel Xeon).", "HSE06 single point (114 atoms, 6 k-points, spin-polarised, cell with vacuum): 11 h on 32 vCPUs (Intel Xeon).", "Together these used 786 vCPU-hours.", "These runs were for 5 cuts of its faces together."]}}